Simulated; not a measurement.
{"formula": "MnScN2", "space_group": "C2/m", "property": "Bader charges", "method": {"name": "r²SCAN, with Bader's analysis of the density", "program": "our DFT code", "known_error": "In our tests on over 100 crystals, our DFT code's and VASP's mean charges of an element differed by 0.01 e in the median, and by about 0.3 e at most, in perchlorates, where our DFT code's match a calculation with all the electrons."}, "notes": ["A Bader charge is not an oxidation state: in a salt it's usually smaller, and in an alloy it also counts how the atoms share the space.", "Our own script averages the atoms' charges, and gives any maximum of the density on a bond between two like atoms of a non-metal or metalloid to those atoms.", "The remaining notes are on the crystal's structure and ground state.", "r²SCAN can choose the wrong magnetic order, or give one to a crystal that really has none."], "caution": "The crystal's structure or ground state is in some doubt; see the notes after the results.", "structure": {"cell": {"a": 5.249, "b": 3.198, "c": 5.133, "beta": 105.99}, "sites": [["Mn", "2a", 0, 0, 0], ["Sc", "2d", 0, 0.5, 0.5], ["N", "4i", 0.2381, 0, 0.7593]], "relaxed_in": "r²SCAN", "starting_structure": "a calculated one from the Alexandria database"}, "values": {"mean_charges_e": {"Mn": 1.52, "Sc": 1.88, "N": -1.7}, "mean_basin_volumes_Å3": {"Mn": 8.4, "Sc": 8.3, "N": 12.3}}, "ground_state": {"method": "r²SCAN", "program": "our DFT code", "energy_above_hull_meV_per_atom": 82, "magnetic_order": "antiferromagnetic", "kind_of_order_is_decided_in_this_method": false}, "notes_on_the_results": {"notes": ["The remaining notes are on the crystal's structure and ground state.", "The crystal's relaxation began in space group R-3m with 4 atoms in the primitive cell, and didn't keep that symmetry.", "The magnetic order is undecided, since the states that were compared may fill their orbitals differently.", "Against the structure on which the magnetic orders were first compared, the lowest one's relaxation strains the crystal by up to 5.2% and shifts atoms by up to 0.08 Å.", "Without a U, the gap in r²SCAN of a compound with moments on an open d shell can be several times too narrow."]}, "run_times": {"this_property": ["Our DFT code, r²SCAN single point with Bader charges (8 atoms, 432 k-points, spin-polarised): 25 s on 4 vCPUs (AMD EPYC)."]}}